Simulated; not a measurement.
{"formula": "Ag2Zn3F8", "space_group": "C2/m", "property": "point defect", "of": {"defect": "interstitial F"}, "method": {"name": "r²SCAN supercell at one k-point, searched from several starting structures in PBEsol, corrected for its size, and set against HSE06's band edges", "program": "VASP 6.6.1, with our DFT code for the band edges and the permittivity, and pydefect 0.10.1 for the correction"}, "notes": ["Charges from +1 to −1 were calculated, in a supercell of 78 atoms whose images lie 10.6 Å apart. There, at one mean-value k-point, away from Γ, VASP relaxed nine defect structures with PBEsol, and then, with r²SCAN, the best at each charge that the defect held. A relaxation stops, often at its first step in the second functional, once it is predicted to gain under 4 meV more in the first or 8 meV in the second, and that gain is counted. One that runs out of steps may have up to 50 meV left. The size correction (after Kumagai and Oba) uses a static permittivity of 6.9 to 8.3 by axis.", "Only its likeliest places were calculated, so a lower one may have been missed. Only the nearest neighbours are listed, so longer bonds may be left out.", "The remaining notes are on the crystal's structure and ground state.", "r²SCAN puts Cu's and Ag's filled d levels too high, so such a compound's gap is typically 1 to 2 eV too narrow, and can close."], "caution": "Some of these results are doubtful; see the notes after them.", "values": {"stable_charges": null, "transition_levels": null, "formation_energy_with_fermi_level_at_valence_band_top_eV": null, "formation_energy_with_fermi_level_in_mid_gap_eV": null}, "structure": {"cell": {"a": 10.942, "b": 6.244, "c": 5.277, "beta": 92.03}, "sites": [["Ag", "4i", 0.2786, 0, 0.9839], ["Zn", "2a", 0, 0, 0], ["Zn", "4h", 0, 0.2585, 0.5], ["F", "4i", 0.0974, 0, 0.6749], ["F", "4i", 0.3969, 0, 0.3633], ["F", "8j", 0.0988, 0.223, 0.1886]], "relaxed_in": "r²SCAN", "starting_structure": "a calculated one from the Alexandria database"}, "ground_state": {"method": "r²SCAN", "program": "our DFT code", "energy_above_hull_meV_per_atom": 57, "magnetic_order": "none"}, "notes_on_the_results": {"notes": ["The band edges are HSE06's, by our DFT code, 3.6 eV apart. Aligned by the mean electrostatic potential, HSE06's valence-band top lies 1.08 eV below r²SCAN's, and its conduction-band bottom 0.55 eV above r²SCAN's, whose gap is 1.97 eV with the supercell's settings. Unless it is said below, a deep level stays put while those edges move, so its depth changes by that edge's shift.", "The defect's levels aren't settled, since at a charge of +1 a run didn't finish or didn't settle.", "The study goes on without counting those runs of the defect, so none of the numbers below is settled. As the Fermi level rises through the gap, the defect's charge goes from 0 to −1. (0/−1) lies 2.02 eV above the valence-band top and 1.58 eV below the conduction-band bottom: its hole traps itself on a single Ag (one with 5 F neighbours). That comes from the closed shell's own orbital, counted from the band edge, which avoids the self-interaction that spreads such a carrier. This level moves with that edge, so HSE06's shift is no part of its depth. A missing state could only deepen the acceptor level.", "At a charge of −1, it has 1 Zn at 1.95 Å and 2 Ag at 2.33 to 2.43 Å, and one Zn atom has moved 0.7 Å towards it. At a charge of 0 the defect has the trapped hole. 77% of its orbital is on one Ag, with 8% on one F nearby. The Ag's 5 bonds to F, of 2.35 to 2.51 Å, shorten by between 0.03 and 0.33 Å. The Ag moves 0.33 Å relative to those neighbours.", "Formation energy, not settled: 0.27 eV with the Fermi level in mid-gap (0.27 eV at the valence-band top and −1.31 eV at the conduction-band bottom), under the conditions of growth that favour the defect most, with a chemical potential, counted from the element at 0 K, of −1.62 eV for F, in equilibrium with solid ZnF₂ from the Materials Project, solid AgZnF₃ (structure by analogy) and solid AgF₂ from the Materials Project. Under the conditions that favour it least, it costs 0.58 eV more. Where the energy is below zero, the defect would form until it had moved the Fermi level. These energies put the crystal 57 meV per atom above its competing phases of other formulas, so it is taken as level with them, which narrows the chemical potentials' range or fixes them.", "At a charge of 0 the defect can capture an electron from the conduction-band bottom, which frees 1.58 eV. Its luminescence isn't settled, since its levels aren't, so these numbers are only for information. The atoms then move, by 7.9 amu^½ Å in mass-weighted distance, and give 1.50 eV to phonons, so the emission peaks at 0.08 eV. Of that relaxation, 0.45 eV is the correction for the cell's size, mostly for the ions' polarisation beyond it. The motion and its forces are only those within the cell. By the forces that set off that motion, the phonons' mean energy is 44 meV, and so the Huang–Rhys factor is 34. That makes the band 0.60 eV wide at half its height in the cold, and 0.73 eV at 300 K. The two states' parabolas cross 0.00 eV up, which is the classical barrier to capture without light. Any error in HSE06's gap passes into these energies.", "At a charge of +1 at least one starting structure didn't settle, or rearranged the whole cell, and is left out."], "on_the_method": {"known_error": "This sort of defect wasn't checked systematically, but donors' levels deeper than 0.1 eV were 0.4 eV from measured ones on average, and anion vacancies' 0.6 eV; formation energies were 0.5 eV off for Schottky and Frenkel pairs, nearly all in halides, and a like calculation of neutral oxygen vacancies was 0.8 eV off."}}, "run_times": {"this_property": ["Our DFT code, r²SCAN single point (13 atoms, 50 k-points): 7 s on 4 vCPUs (Intel Xeon).", "Our DFT code, HSE06 single point (13 atoms, 50 k-points): 31 s on 16 vCPUs (AMD EPYC).", "Our DFT code, r²SCAN single point with band energies (13 atoms, 135 k-points, bands at 4 k-points): 11 s on 4 vCPUs (Intel Xeon).", "Our DFT code, r²SCAN DFPT Γ-point phonons, permittivity and Born charges with their ground state (13 atoms, 90 k-points, further k-points of its own for the field's response): 63 s on 16 vCPUs (Intel Xeon).", "pydefect, finite-size charge corrections, 15 runs: 2 to 4 s each on 4 vCPUs, summing to 36 s.", "Its runs, timed or not, include those on the perfect crystal, and any on an element, but not those behind its hull of competing phases."]}}